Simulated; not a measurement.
{"formula": "Y2O3", "space_group": "Ia-3", "property": "point defect", "of": {"defect": "F on O's site"}, "method": {"name": "r²SCAN supercell at one k-point, searched from several starting structures in PBEsol, corrected for its size, and set against HSE06's band edges, with the energies of the states that are stable or nearly so from a larger supercell of 160 atoms", "program": "VASP 6.6.1, with our DFT code for the band edges and the permittivity, and pydefect 0.10.1 for the correction", "known_error": "Twenty donors' levels were 0.15 eV from measured ones on average, but the seven deeper than 0.1 eV were 0.4 off and the worst 1.4; formation energies were 0.5 eV off for Schottky and Frenkel pairs, nearly all in halides, and a like calculation of neutral oxygen vacancies was 0.8 eV off; those tests had no larger supercell."}, "notes": ["The remaining notes are on the crystal's structure and ground state.", "The gap in r²SCAN is typically 20 to 30% too narrow, by our tests."], "caution": "Some of these results are doubtful; see the notes after them.", "structure": {"cell": {"a": 10.61}, "sites": [["Y", "8a", 0, 0, 0], ["Y", "24d", 0.2826, 0, 0.25], ["O", "48e", 0.0983, 0.1408, 0.6299]], "relaxed_in": "r²SCAN", "starting_structure": "a measured one from the Crystallography Open Database"}, "values": {"host_band_gap_eV": 5.65, "stable_charges": [1, 0], "further_charges_may_be_stable": true, "transition_levels": [{"charges": "+1/0", "above_valence_band_eV": null, "below_conduction_band_eV": null}], "formation_energy_with_fermi_level_at_valence_band_top_eV": {"+1": -4.29, "0": null, "-1": 6.32}, "formation_energy_with_fermi_level_in_mid_gap_eV": -1.47, "growth_for_these_energies": {"favours_the_defect": "most", "chemical_potentials_from_elements_at_0_K_eV": {"F": -6.18, "O": -6.45}, "in_equilibrium_with": ["elemental Y", "solid YOF from the Materials Project"]}, "unpaired_electrons": {"+1": 0, "0": 1}}, "ground_state": {"method": "r²SCAN", "program": "our DFT code", "energy_above_hull_meV_per_atom": 0, "magnetic_order": "none"}, "notes_on_the_results": {"notes": ["Charges from +1 to −1 were calculated, in a supercell of 80 atoms whose images lie 10.6 Å apart. There, at one mean-value k-point, away from Γ, VASP relaxed 13 defect structures with PBEsol, and then, with r²SCAN, the best at each charge that the defect held. A relaxation stops, often at its first step in the second functional, once it is predicted to gain under 4 meV more in the first or 8 meV in the second, and that gain is counted. One that runs out of steps may have up to 50 meV left. The size correction (after Kumagai and Oba) uses a static permittivity of 12.8.", "Aligned by the mean electrostatic potential, HSE06's valence-band top lies 0.74 eV below r²SCAN's, and its conduction-band bottom 0.24 eV above r²SCAN's, whose gap is 4.67 eV with the supercell's settings. Unless it is said below, a deep level stays put while those edges move, so its depth changes by that edge's shift.", "With r²SCAN, VASP also relaxed the states that are stable or nearly so in a larger supercell, of 160 atoms whose images lie 15.0 Å apart, and corrected them likewise. That changed their energies by +0.01 eV at +1, +0.01 eV at 0, −0.01 eV at 0 with the electron trapped and +0.01 eV at −1. The results include those changes, while the structures, the relaxation that follows a capture and any other state's energy are the first cell's. Counting from the valence-band top, the first cell alone gave (+1/0) at 4.88 eV. Not all of that is settled.", "It isn't known whether the defect can turn negative.", "At a charge of +1, it has 4 Y at 2.35 to 2.48 Å, where O had 4 Y at 2.25 to 2.33 Å. At a charge of 0 the defect has the localised electron. It is shared by two Y, which close from 3.89 to 3.68 Å and hold 25% and 16% of its orbital.", "The following capture's numbers are only for information, and aren't settled, since the energy of one of its two charges isn't. At a charge of 0 the defect can capture a hole from the valence-band top, which frees 4.86 eV. The atoms then move, by 2.8 amu^½ Å in mass-weighted distance, and give 1.22 eV to phonons, so the emission peaks at 3.64 eV. Of that relaxation, 0.31 eV is the correction for the cell's size, mostly for the ions' polarisation beyond it. The motion and its forces are only those within the cell. By the forces that set off that motion, the phonons' mean energy is 50 meV, and so the Huang–Rhys factor is 24. That makes the band 0.58 eV wide at half its height in the cold, and 0.67 eV at 300 K. The two states' parabolas cross 2.7 eV up, which is the classical barrier to capture without light. Any error in HSE06's gap passes into these energies.", "At a charge of 0 the electron is loosely trapped. In our tests such ones came out up to 1.1 eV deeper than in HSE06, so that charge's energy and levels aren't settled.", "These numbers aren't settled, and are only for information. With the Fermi level at the valence-band top, the formation energy came out at 0.57 eV at a charge of 0. A localised carrier's energy is from an orbital of the distorted cell without it, and moves with its band edge from r²SCAN to HSE06. Counted from the valence-band top, the runs put the level (+1/0) at 4.86 eV.", "F₂ and O₂ are taken as no richer than at 1000 K and 1 bar, and all else is at 0 K. With the Fermi level less than 4.29 eV above the valence-band top its energy is below zero, so it would form until it had pushed the Fermi level back.", "Only the nearest neighbours are listed, so longer bonds may be left out. HSE06 often makes so wide a gap too narrow, by a few tenths of an eV or, in the widest, by over 2 eV, so levels may lie further from one edge or both than is given, and one just inside the true gap may be missed. The edges' error also passes into the formation energies of charged states, and of those with a shallow or localised carrier.", "The remaining notes are on the crystal's structure and ground state.", "Only estimates put some other structures of this formula higher, so one may still be lower. They rest partly on a stored DFT result in ABINIT's r²SCAN, shifted by a fit to the scale of our DFT code's r²SCAN, and partly on structures that a learned potential relaxed, and DFT didn't."]}, "run_times": {"this_property": ["Our DFT code, r²SCAN single point (40 atoms, 3×3×3 k-mesh): 11 s on 4 vCPUs (Intel Xeon 6975P-C).", "Our DFT code, HSE06 single point with band energies (40 atoms, 2×2×2 k-mesh, bands at 2 k-points): 1.7 min on 16 vCPUs (AMD EPYC).", "Our DFT code, r²SCAN single point with band energies (40 atoms, 32 k-points, bands at 4 k-points): 79 s on 4 vCPUs (AMD EPYC 7R43).", "Our DFT code, r²SCAN DFPT Γ-point phonons, permittivity and Born charges with their ground state (40 atoms, 3×3×3 k-mesh, further k-points of its own for the field's response): 6 s on one H100 GPU.", "pydefect, finite-size charge corrections, 19 runs: 2 to 4 s each on 4 vCPUs, summing to 50 s.", "Its runs, timed or not, include those on the perfect crystal, and any on an element, but not those behind its hull of competing phases."]}}